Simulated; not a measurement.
{"formula": "Cs2PdSe8", "space_group": "I4_1/acd", "property": "relaxed structure and ground state", "method": {"name": "BLYP", "program": "dft", "in_general": "The crystal is relaxed with density functional theory in a plane-wave PAW code, using BLYP, a GGA functional, with spin. DFT starts from a learned potential's guess (PET-MAD or PET-OMat) where that lies near the starting structure, and from the starting structure too where the guess goes far. A few collinear magnetic orders are tried wherever a moment survives, and the relaxation keeps the starting symmetry unless such an order lowers it. All this is at 0 K, for perfectly ordered crystals, without zero-point energy, spin–orbit coupling, a Hubbard U or long-range dispersion forces."}, "values": {"volume_Å3_per_atom": 41.5, "density_g_per_cm3": 3.65, "formation_energy_eV_per_atom": -0.53, "band_gap_eV": 1.19, "least_direct_gap_eV": 1.19, "magnetic_order": "none"}, "structure": {"origin_choice": 2, "cell": {"a": 15.981, "c": 14.298}, "sites": [["Cs", "16f", 0.1164, 0.3664, 0.125], ["Pd", "8a", 0, 0.25, 0.375], ["Se", "32g", 0.0347, 0.0961, 0.8786], ["Se", "32g", 0.0806, 0.0077, 0.3354]], "relaxed_in": "BLYP", "starting_structure": "a calculated one from the Materials Project", "before_relaxation": {"space_group": "I4_1/acd", "origin_choice": 2, "cell": {"a": 15.221, "c": 13.165}, "sites": [["Cs", "16f", 0.1156, 0.3656, 0.125], ["Pd", "8a", 0, 0.25, 0.375], ["Se", "32g", 0.0289, 0.0917, 0.8841], ["Se", "32g", 0.0928, 0.0047, 0.3404]]}}, "notes_on_the_results": {"notes": ["Relaxed Cs₂PdSe₈: space group I4_1/acd, 44 atoms in the primitive cell, 41.50 Å³ per atom, 3.65 g/cm³", "Neighbours: Cs has 10 Se at 3.90 to 4.64 Å and 2 Pd at 4.44 Å [2 more Se at 4.80 Å]. Pd has 4 Se at 2.52 Å [PdSe₄ square]. Se1 has 1 Se at 2.40 Å, 1 Pd at 2.52 Å (Se–Se–Pd 114°) and 3 Cs (2 at 3.90 and 1 at 4.31 Å). Se2 has 2 Se at 2.40 and 2.45 Å (108° apart) and 2 Cs at 3.92 and 4.64 Å.", "Formation energy: −0.530 eV per atom, from bcc Cs (space group Im-3m), fcc Pd (space group Fm-3m, ferromagnetic in BLYP, unlike the real metal) and trigonal Se (space group P3_121).", "Magnetism: no moments survive from a start with parallel spins.", "Band gap (BLYP): 1.19 eV, direct, at the zone-boundary point k = (1, 0, 0). Here k is in the reciprocal axes of the conventional cell."]}, "run_times": {"this_calculation": ["The learned potential PET-MAD, first guess at the structure, which DFT may not use (44 atoms): 11 s on 4 vCPUs (Intel Xeon).", "BLYP single point (44 atoms, 2×2×2 k-mesh, spin-polarised): 59 s on 4 vCPUs (AMD EPYC).", "BLYP relaxation, 3 runs (44 atoms): from 25 s (3×3×3 k-mesh, 2 steps) to 82 s (2×2×2 k-mesh, 10 steps) on 16 vCPUs, summing to 2.6 min.", "BLYP single point with band energies, 3 runs (44 atoms, 2×2×2 k-mesh): from 34 s (bands at 18 k-points) to 52 s (bands at 10 k-points) on 16 vCPUs, summing to 2.1 min.", "Together these used 80 vCPU-minutes."]}}